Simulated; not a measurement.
{"material": "amorphous Ge₃₄Sb₃₁Te₃₅", "family": "selector and phase-change alloys", "design": {"base": "Sb", "second": "Te", "second_percent": 35, "third": "Ge", "third_percent": 34, "fourth": null, "fourth_percent": 0}, "nominal_atomic_percent": {"Ge": 34.0, "Sb": 31.0, "Te": 35.0}, "method": "A learned potential (a NEP) cooled 6 melts of about 100 atoms (starting temperature 1200 K) at 0.7 K/ps, under 0.3 GPa, and another, PET-MAD, annealed them. r²SCAN+rVV10 then relaxed each glass's atoms and volume at 0 K. The melts were cooled under a load, which was chosen to bring six trial glasses near their measured densities. So fast a quench leaves more disorder than a real glass has, and the composition may really crystallise or unmix. VASP then calculated the cells in r²SCAN+rVV10 at one k-point, without spin. A cell counts as relaxed if no force is over 0.15 eV/Å. A learned potential proposes how the ions follow a strain or a field, and directions in which it slides are pinned. That can leave one cell's modulus a fifth too high. The moduli are Voigt's averages, an upper bound. Neighbours are counted within 0.4 Å of the sum of their covalent radii but not across four-membered rings, and their means are over the atoms. The mean bond length averages each kind of bond's median. The formation energy is from the elements' crystals and molecules, whose runs had their own cutoff and k-meshes, with no correction. The electrons' responses are plain r²SCAN's. The spectrum is of independent electrons on a finer mesh, with the empty bands raised by HSE06's shift. Tauc's line is fitted where α is 100,000 to 400,000 per cm. The index is at 1550 nm, from that spectrum alone. The index leaves out the defects' absorption, below the Tauc gap or under 0.25 eV in r²SCAN. A nearly gapless cell's index can be a fifth from the others'.", "check_against_measurements": {"summary": "Against measurements on chalcogenide films and glasses, this method's mean error, and its root-mean-square error in a change, were: density 3% low and 4% (32 cases, and 1 with no value); Young's modulus 14% low and 20% (32 cases); index 7% high and 11% (18 cases); dielectric constant κ 4% high and 24% (8 cases, and 2 with no value); Tauc gap 22% low and 29% (27 cases). Over amorphous materials of all sorts, they were 1% high and 2% for 50 bond lengths, and 1% high and 13% for 53 coordination numbers. Between like materials the Tauc gap did no better than predicting no change. There were too few cases to judge dielectric constant κ. No formation energy or thermal conductivity was compared.", "properties": {"density": {"bar": "met", "least_change_taken_as_resolved": "10%"}, "Young's modulus": {"bar": "missed, with an error in a change of 20%, against a bar of 13% and 44% for predicting no change", "least_change_taken_as_resolved": "22%"}, "refractive index": {"bar": "missed, with an error in a change of 11%, against a bar of 3.5% and 22% for predicting no change", "least_change_taken_as_resolved": "13%"}, "mean bond length": {"bar": "missed, with an error in a change of 2.7% among films, against a bar of 2% and 22% for predicting no change", "least_change_taken_as_resolved": "4%"}, "mean coordination number": {"bar": "missed, with an error in a change of 13% (15% among films), against a bar of 10% and 69% for predicting no change", "least_change_taken_as_resolved": "17%"}}, "failed": {"Tauc gap, between like materials": "an error in a change of 29%, against a bar of 9% and 24% for predicting no change"}}, "remarks": ["Tauc's line is fitted to the cells' mean r²SCAN spectrum of independent electrons, raised by that much, where α is 100,000 to 400,000 cm⁻¹."], "caution": "Some of these results are doubtful; see the notes after them.", "density_g_per_cm3": {"mean": 5.682, "standard_error": 0.028, "cells": 6}, "youngs_modulus_gpa": {"mean": 30.744, "standard_error": 1.231, "cells": 6}, "refractive_index": {"mean": 5.166, "standard_error": 0.167, "cells": 4}, "tauc_gap_ev": {"mean": 0.257, "standard_error": 0.027, "cells": 4}, "mean_coordination": {"mean": 3.077, "standard_error": 0.014, "cells": 6}, "mean_bond_length_angstrom": {"mean": 2.722, "standard_error": 0.003, "cells": 6}, "formation_energy_ev_per_atom": {"mean": 0.083, "standard_error": 0.003, "cells": 6}, "reuss_lower_bound_on_youngs_modulus_gpa": 27.146, "neighbours": {"Ge": {"Ge": {"number": 1.422, "median_distance_angstrom": 2.495}, "Sb": {"number": 0.922, "median_distance_angstrom": 2.704}, "Te": {"number": 1.495, "median_distance_angstrom": 2.672}}, "Sb": {"Ge": {"number": 1.011, "median_distance_angstrom": 2.704}, "Sb": {"number": 1.247, "median_distance_angstrom": 2.917}, "Te": {"number": 0.909, "median_distance_angstrom": 2.89}}, "Te": {"Ge": {"number": 1.452, "median_distance_angstrom": 2.672}, "Sb": {"number": 0.805, "median_distance_angstrom": 2.89}}}, "spectrum": {"note": "Near and below the gap it includes the defect states that so fast a quench leaves.", "photon_energy_ev": [0.3, 0.8, 1.3, 1.8, 2.3, 2.8, 3.3], "epsilon_2": [26.577, 14.371, 16.34, 19.392, 20.168, 19.723, 17.929]}, "notes_on_the_results": {"remarks": ["Cell 1 gave no response to a field. Its gap in r²SCAN is under 0.25 eV, which is too narrow for a finite field.", "Cell 2 gave no response to a field. Its gap in r²SCAN is under 0.25 eV, which is too narrow for a finite field.", "Cell 3 gave no response to a field. Its gap in r²SCAN is under 0.25 eV, which is too narrow for a finite field.", "Cell 4's response to a field is kept, but is doubtful. Its gap in r²SCAN is under 0.25 eV on the spectrum's finer mesh, and defect levels often inflate such a cell's ε∞, which here is 23.8.", "HSE06's highest filled and lowest empty levels at Γ, which may be a defect's, lie 0.41, 0.25, 0.44, 0.61 eV apart in the cells. It puts the six levels on each side of the gap 0.23 eV further apart, on average, than r²SCAN does.", "The cells' own indices are 5.403, 4.648, 5.341, 5.239, and those cells' mean density is 5.686 g/cm³.", "These cells' mean spectrum absorbs at the index's wavelength (α is about 100,000 cm⁻¹), so that figure is the real part."]}, "run_times": ["melt and quench on a learned NEP in LAMMPS, and an anneal on PET-MAD-S 1.6, 6 runs (97 to 103 atoms): 1,307 to 1,435 s each on 4 vCPUs (AMD EPYC).", "r²SCAN+rVV10 relaxation in VASP, 6 runs (97 to 103 atoms): 510 to 1,214 s each on 16 vCPUs (AMD EPYC, Intel Xeon).", "r²SCAN response to a field in VASP, with no result, 3 runs: 50 to 110 s each on 16 vCPUs (AMD EPYC, Intel Xeon).", "r²SCAN+rVV10 elastic constants in VASP, 6 runs (97 to 103 atoms): 642 to 2,006 s each on 16 vCPUs (AMD EPYC, Intel Xeon).", "HSE06 levels in VASP, 4 runs (97 to 103 atoms): 181 to 300 s each on 16 vCPUs (AMD EPYC, Intel Xeon).", "r²SCAN optical spectrum in VASP, 4 runs (97 to 103 atoms): 396 to 591 s each on 16 vCPUs (AMD EPYC, Intel Xeon).", "r²SCAN response to a field in VASP (103 atoms): 4,363 s on 16 vCPUs (AMD EPYC).", "r²SCAN+rVV10 force constants in VASP (103 atoms): 591 s on 16 vCPUs (AMD EPYC)."]}